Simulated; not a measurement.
{"formula": "AgSn2", "space_group": "I4/mcm", "property": "relaxed structure and formation energy", "method": {"name": "r²SCAN", "program": "dft", "known_error": "On alloys and other crystals with few anions or none in our tests, it missed measured formation enthalpies by 0.05 eV per atom and volumes by 1.5% on average. Its competing phases and elements may have used any of our builds. Put on one zero, their energies agreed within 0.13 meV per atom in nine of ten, but about one magnetic run in fifty ended in another state."}, "notes": ["A learned potential took the relaxation's first steps, and DFT finished it. No distortion of lower symmetry was looked for, except any that an order of spins or orbitals brings, so the crystal may be unstable against one.", "The values with spin–orbit coupling rest on a further run, with no atom moved. All the others leave it out.", "The hull is built from a list of measured and predicted phases of these elements, in the same method. Most of those were relaxed by a learned potential and then loosely by DFT, which in a few left the potential's cell as it was.", "In our tests the cohesive energies of 22 transition metals missed by 0.4 eV per atom on average, and a compound carries its elements' errors in proportion.", "The states at the Fermi level are averaged over about 0.1 eV.", "The formation energy is relative to fcc Ag and grey Sn.", "r²SCAN puts grey tin, the reference for Sn, about 0.1 eV per atom too far below white tin, the metal (against the real difference in Mehl et al., arXiv:2010.07168). So a metal's formation energy can be about 0.1 eV too high for each Sn atom, as our fit to measured intermetallics also finds, with a wide scatter. That changes its energy above the hull only where elemental Sn is a competing phase."], "values": {"formation_energy_eV_per_atom": 0.144, "energy_above_hull_meV_per_atom": 144, "cohesive_energy_eV_per_atom": 2.99, "band_gap_eV": 0.0, "states_at_fermi_level_per_eV_per_atom": 0.39, "unenhanced_sommerfeld_coefficient_mJ_per_K2_per_mol_of_atoms": 0.92, "density_g_per_cm3": 8.06, "volume_Å3_per_atom": 23.7, "magnetic_order": "none", "formation_energy_with_spin_orbit_eV_per_atom": 0.148, "band_gap_with_spin_orbit_eV": 0.0, "states_at_fermi_level_with_spin_orbit_per_eV_per_atom": 0.39, "dimensions_of_bonding": 3, "is_polar": false, "nearest_neighbours_Å": {"Ag–Ag": 2.92, "Ag–Sn": 3.01}, "neighbours": {"Ag": "2 Ag at 2.92 Å and 8 Sn at 3.01 Å", "Sn": "4 Ag at 3.01 Å and 11 Sn at 3.09 to 3.73 Å"}, "lowest_mixture_of_other_formulas": [{"formula": "Sn", "share_of_atoms": 0.667}, {"formula": "Ag", "share_of_atoms": 0.333}], "energy_above_that_mixture_meV_per_atom": 144}, "structure": {"cell": {"a": 6.981, "c": 5.836}, "sites": [["Ag", "4a", 0, 0, 0.25], ["Sn", "8h", 0.1565, 0.6565, 0]], "relaxed_in": "r²SCAN", "before_relaxation": {"source": "a calculated one from the Alexandria database", "space_group": "C2/m", "cell": {"a": 5.764, "b": 9.992, "c": 5.66, "beta": 116.99}, "sites": [["Ag", "4g", 0, 0.2499, 0], ["Sn", "4h", 0, 0.1569, 0.5], ["Sn", "4i", 0.3421, 0, 0.1904]]}}, "notes_on_the_results": {"notes": ["The crystal's relaxation began in space group C2/m with 6 atoms in the primitive cell, and ended within 0.03 Å of the higher symmetry of space group I4/mcm.", "Another structure of this formula, one built by analogy with a form of AuSn₂, in space group Pbca, lies 6 meV per atom below the crystal. That structure has a formation energy of 0.137 eV per atom and 24.8 Å³ per atom, and is listed with 24 atoms in its primitive cell. On its own mesh of k-points, that structure's gap is zero in r²SCAN.", "The relaxed crystal is itself among the listed phases, one from Alexandria.", "No lower state came from starting with parallel spins."]}, "run_times": {"relaxation_and_ground_state": ["The learned potential PET-MAD, first guess at the structure, which DFT may not use (6 atoms): 18 s on 4 vCPUs (AMD EPYC).", "r²SCAN single point, 4 runs (6 atoms): from 8 s (4×4×4 k-mesh, spin-polarised) to 12 s (252 k-points, spin-polarised, light settings) on 4 vCPUs (AMD EPYC), summing to 39 s.", "r²SCAN single point (6 atoms, 9×9×9 k-mesh): 9 s on 16 vCPUs (AMD EPYC).", "r²SCAN relaxation, 2 runs (6 atoms): 13 s (7×7×7 k-mesh, 7 steps) and 29 s (9×9×9 k-mesh, 9 steps) on 16 vCPUs (AMD EPYC).", "r²SCAN single point with band energies (6 atoms, 7×7×7 k-mesh, bands at 438 k-points): 11 s on 16 vCPUs (AMD EPYC).", "r²SCAN single point with density of states (6 atoms, 5×5×5 k-mesh, 10×10×10 k-mesh for the density of states): 9 s on 16 vCPUs (AMD EPYC).", "r²SCAN+SOC single point with density of states (6 atoms, 5×5×5 k-mesh, 10×10×10 k-mesh for the density of states): 24 s on 16 vCPUs (AMD EPYC).", "Together these used 29 vCPU-minutes."]}}